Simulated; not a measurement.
{"material": "amorphous AlTaO₄ on 4H-SiC", "family": "amorphous insulators on GaN and silicon carbide", "design": {"channel": "4H-SiC", "host": "Al", "guest": "Ta", "share": 0.5, "nitrogen": 0}, "what": "one cell of amorphous AlTaO₄", "formula": "Al18Ta18O72", "method": "Quenched from the melt with the learned potential PET-MAD, which also gave the vibrations, and relaxed with its cell in r²SCAN (our DFT code). The gap with vibrations is from one snapshot, so its difference from the gap at rest is noisy. A gap is at Γ. It passes over one filled level for every 20 anions, and up to as many empty ones that are spread over fewer than ten atoms. The optical permittivity is from r²SCAN in VASP.", "check_against_measurements": {"summary": "Barriers for holes were compared with 18 photoemission values from three groups, mostly of simple oxides on GaN. A change of insulator within one group's values was 0.63 eV off, against 1.03 eV for predicting no change, but among the metal oxides alone it was hardly better than predicting no change. Barriers for electrons failed the same check (1.6 eV off, no better than no change), and oxynitrides, the interface's own dipole and the other properties are unchecked.", "properties": {"barrier for holes": {"bar": "missed, with an error in a change of 0.63 eV, where 0.5 was allowed and predicting no change gives 1.03", "least_change_taken_as_resolved": "0.65 eV"}}, "failed": {"barrier for electrons": "an error in a change of 1.63 eV, against a bar of 0.50 and 1.60 for predicting no change"}}, "known_limit": "Against 12 measured cases on GaN and SiC, ten of this method's conduction edges were within about 0.8 eV, as often high as low. MgO's was about 3 eV too low, and that of an oxide of Al and Ti 1.5 eV too high. So a change in the barrier for electrons between insulators was no better than predicting none.", "caveats": ["By our own rule, a cell is partly crystallised if its cations' strongest Bragg peak is over half a perfect crystal's. Glassy ones have 0.15 to 0.4 of it, and some lie between.", "The hybrid's gaps of these glasses can miss those of real films by about 2 eV either way. Silica's is 9.9 eV against a measured 8.9 (Afanas'ev and Stesmans, 2000), and MgO's barriers on GaN are 2.3 eV for holes and 0.1 for electrons, against a measured 1.2 and 2.8 (Supardan and colleagues, 2019)."], "quench_ps": 13.8, "partly_crystallised": false, "density_g_cm3": 5.211, "optical_permittivity_zz": 3.258, "gap_ev": {"r2scan": 4.03, "hse06": 5.15, "dielectric_dependent_pbe0": 6.466, "dielectric_dependent_pbe0_with_vibrations": 6.315}, "cations": {"Al": {"anions_around": 4.5, "median_bond_angstrom": 1.792}, "Ta": {"anions_around": 5.5, "median_bond_angstrom": 1.933}}, "largest_force_left_ev_angstrom": 0.057, "structure_from_learned_potential": {"lattice_angstrom": [[11.606, 0.0, 0.0], [0.0, 11.606, 0.0], [0.0, 0.0, 11.606]], "sites_fractional": [["Ta", 0.4204, 0.5085, 0.3074], ["O", 0.8433, 0.5702, 0.2818], ["O", 0.5708, 0.4711, 0.9513], ["Ta", 0.4348, 0.3722, 0.8942], ["Al", 0.7857, 0.7108, 0.304], ["Ta", 0.9389, 0.5222, 0.1651], ["O", 0.0425, 0.1613, 0.1892], ["Ta", 0.2141, 0.5111, 0.0556], ["Al", 0.6873, 0.0279, 0.2081], ["O", 0.304, 0.7535, 0.6035], ["Al", 0.3653, 0.8952, 0.5204], ["O", 0.9687, 0.1211, 0.4696], ["O", 0.3388, 0.2648, 0.8241], ["Al", 0.2295, 0.982, 0.3424], ["Al", 0.1493, 0.3668, 0.6054], ["Al", 0.5092, 0.0414, 0.349], ["Ta", 0.9386, 0.6291, 0.9359], ["O", 0.0962, 0.518, 0.2241], ["Al", 0.3028, 0.2205, 0.0731], ["O", 0.9843, 0.0785, 0.7565], ["O", 0.0161, 0.2255, 0.9512], ["O", 0.2425, 0.2456, 0.5975], ["O", 0.3702, 0.1936, 0.2082], ["Ta", 0.0763, 0.0884, 0.9007], ["O", 0.5082, 0.3922, 0.2467], ["O", 0.9035, 0.7997, 0.3369], ["Al", 0.3235, 0.2312, 0.3474], ["O", 0.3343, 0.0075, 0.6192], ["O", 0.018, 0.3006, 0.6436], ["O", 0.8151, 0.647, 0.8303], ["O", 0.8254, 0.0216, 0.2664], ["O", 0.6687, 0.0865, 0.8044], ["O", 0.5975, 0.924, 0.2826], ["O", 0.4441, 0.1854, 0.4232], ["Ta", 0.5688, 0.0578, 0.9389], ["O", 0.0281, 0.9823, 0.012], ["O", 0.5668, 0.7042, 0.7751], ["O", 0.5273, 0.3879, 0.748], ["O", 0.8178, 0.5074, 0.0248], ["Al", 0.3309, 0.9758, 0.0741], ["O", 0.5811, 0.0308, 0.4902], ["O", 0.4894, 0.1648, 0.6797], ["O", 0.1414, 0.4706, 0.4925], ["O", 0.9319, 0.3642, 0.1468], ["Ta", 0.2132, 0.7772, 0.8826], ["O", 0.4252, 0.3124, 0.0468], ["O", 0.7892, 0.9652, 0.4921], ["O", 0.2163, 0.6693, 0.0078], ["O", 0.0558, 0.314, 0.3597], ["Al", 0.0609, 0.1681, 0.3452], ["O", 0.5206, 0.9163, 0.8851], ["O", 0.9946, 0.8997, 0.5404], ["Al", 0.0429, 0.2777, 0.0932], ["O", 0.7264, 0.8054, 0.6498], ["O", 0.2543, 0.9011, 0.9641], ["Ta", 0.3177, 0.1474, 0.6979], ["O", 0.1025, 0.6715, 0.5784], ["O", 0.9326, 0.6824, 0.0846], ["O", 0.0524, 0.7143, 0.8661], ["O", 0.4274, 0.5748, 0.6321], ["O", 0.6598, 0.2961, 0.0979], ["O", 0.7481, 0.3335, 0.8398], ["Al", 0.5033, 0.7674, 0.8973], ["O", 0.5561, 0.2326, 0.8955], ["O", 0.5866, 0.1376, 0.2491], ["O", 0.3135, 0.5875, 0.4204], ["O", 0.2125, 0.8862, 0.4647], ["O", 0.4202, 0.089, 0.0123], ["Ta", 0.6455, 0.2383, 0.7478], ["Ta", 0.9129, 0.9497, 0.3835], ["Ta", 0.2503, 0.5869, 0.5675], ["Ta", 0.7047, 0.3967, 0.9853], ["O", 0.4889, 0.6566, 0.2695], ["O", 0.7884, 0.1972, 0.6534], ["Al", 0.522, 0.2601, 0.1739], ["Ta", 0.5474, 0.7773, 0.178], ["O", 0.6813, 0.5584, 0.6331], ["Al", 0.1446, 0.4286, 0.3462], ["O", 0.4986, 0.8276, 0.5717], ["Al", 0.097, 0.0267, 0.1443], ["O", 0.1881, 0.3363, 0.0826], ["O", 0.3829, 0.9596, 0.3789], ["O", 0.7081, 0.7543, 0.1839], ["Al", 0.7094, 0.6778, 0.7282], ["O", 0.5181, 0.4811, 0.4469], ["O", 0.6154, 0.3019, 0.5754], ["Al", 0.5398, 0.1709, 0.5344], ["O", 0.314, 0.4784, 0.9304], ["O", 0.2301, 0.9649, 0.1898], ["O", 0.539, 0.7134, 0.0289], ["O", 0.2102, 0.1334, 0.3731], ["O", 0.3643, 0.7406, 0.8223], ["O", 0.2078, 0.0892, 0.801], ["O", 0.6698, 0.0258, 0.0564], ["Ta", 0.6632, 0.8668, 0.5186], ["O", 0.2278, 0.4736, 0.6824], ["O", 0.4373, 0.8866, 0.1297], ["O", 0.6922, 0.7448, 0.4217], ["Ta", 0.9393, 0.1649, 0.6262], ["Ta", 0.1238, 0.8292, 0.5921], ["Al", 0.4428, 0.7227, 0.6782], ["O", 0.2921, 0.3801, 0.3406], ["O", 0.2013, 0.1119, 0.033], ["O", 0.3211, 0.5308, 0.1708], ["O", 0.0611, 0.9909, 0.3096], ["O", 0.1535, 0.8632, 0.7476], ["O", 0.0448, 0.5096, 0.9941], ["Ta", 0.5575, 0.4677, 0.5995]]}, "structure_after_r2scan": {"lattice_angstrom": [[11.575, 0.125, -0.184], [0.125, 11.61, 0.199], [-0.184, 0.199, 11.613]], "sites_fractional": [["Ta", 0.4166, 0.5059, 0.3084], ["O", 0.8452, 0.5681, 0.2842], ["O", 0.5748, 0.4664, 0.9505], ["Ta", 0.4374, 0.3704, 0.8933], ["Al", 0.79, 0.7098, 0.31], ["Ta", 0.9318, 0.525, 0.1627], ["O", 0.0409, 0.1661, 0.1825], ["Ta", 0.214, 0.5067, 0.0488], ["Al", 0.6815, 0.0216, 0.2174], ["O", 0.3022, 0.7496, 0.6043], ["Al", 0.3655, 0.8994, 0.5215], ["O", 0.9643, 0.1244, 0.4637], ["O", 0.3416, 0.267, 0.8206], ["Al", 0.2277, 0.9862, 0.3419], ["Al", 0.1469, 0.3668, 0.6016], ["Al", 0.5078, 0.0473, 0.357], ["Ta", 0.9432, 0.6382, 0.9326], ["O", 0.0947, 0.5142, 0.2124], ["Al", 0.3059, 0.2176, 0.0699], ["O", 0.9933, 0.0758, 0.7498], ["O", 0.0196, 0.2269, 0.9403], ["O", 0.2421, 0.2452, 0.5952], ["O", 0.3689, 0.1928, 0.2099], ["Ta", 0.0798, 0.0882, 0.8989], ["O", 0.5057, 0.3896, 0.2518], ["O", 0.9076, 0.7987, 0.339], ["Al", 0.3212, 0.2311, 0.3454], ["O", 0.3358, 0.0077, 0.6212], ["O", 0.0164, 0.301, 0.6374], ["O", 0.8214, 0.6464, 0.8217], ["O", 0.8252, 0.0235, 0.2623], ["O", 0.6747, 0.083, 0.8178], ["O", 0.5988, 0.9224, 0.3057], ["O", 0.4442, 0.1888, 0.4267], ["Ta", 0.5654, 0.0536, 0.9432], ["O", 0.0279, 0.9853, 0.0124], ["O", 0.5692, 0.7037, 0.7767], ["O", 0.5319, 0.3849, 0.7512], ["O", 0.8091, 0.5249, 0.0269], ["Al", 0.3267, 0.9789, 0.0776], ["O", 0.5812, 0.0328, 0.4995], ["O", 0.4919, 0.1622, 0.6865], ["O", 0.1385, 0.4721, 0.4864], ["O", 0.9245, 0.3671, 0.1252], ["Ta", 0.2167, 0.781, 0.8829], ["O", 0.4275, 0.31, 0.0475], ["O", 0.7874, 0.9589, 0.4827], ["O", 0.2157, 0.6661, 0.0032], ["O", 0.0488, 0.3185, 0.3509], ["Al", 0.0548, 0.1723, 0.34], ["O", 0.5168, 0.9161, 0.8842], ["O", 0.997, 0.9048, 0.5401], ["Al", 0.04, 0.2814, 0.0814], ["O", 0.7234, 0.8068, 0.6453], ["O", 0.2579, 0.9004, 0.9663], ["Ta", 0.3203, 0.1459, 0.6997], ["O", 0.1024, 0.6727, 0.5756], ["O", 0.9392, 0.6806, 0.0867], ["O", 0.0487, 0.7357, 0.8697], ["O", 0.4273, 0.5717, 0.6339], ["O", 0.6626, 0.3001, 0.1084], ["O", 0.7513, 0.3269, 0.8539], ["Al", 0.5053, 0.7666, 0.8958], ["O", 0.5564, 0.2277, 0.901], ["O", 0.5848, 0.1354, 0.2528], ["O", 0.3103, 0.588, 0.4169], ["O", 0.2133, 0.8897, 0.4643], ["O", 0.4171, 0.0895, 0.0129], ["Ta", 0.6514, 0.2351, 0.7581], ["Ta", 0.9139, 0.9489, 0.3822], ["Ta", 0.2493, 0.5852, 0.5639], ["Ta", 0.7127, 0.3977, 0.9946], ["O", 0.4886, 0.6516, 0.2688], ["O", 0.791, 0.1955, 0.6606], ["Al", 0.5242, 0.2625, 0.1767], ["Ta", 0.547, 0.7742, 0.1803], ["O", 0.6812, 0.5581, 0.6344], ["Al", 0.1408, 0.4291, 0.342], ["O", 0.4967, 0.8216, 0.5665], ["Al", 0.0931, 0.0282, 0.1461], ["O", 0.1873, 0.3337, 0.0746], ["O", 0.3816, 0.9679, 0.3818], ["O", 0.7087, 0.7619, 0.1894], ["Al", 0.7092, 0.6779, 0.7232], ["O", 0.5129, 0.477, 0.4508], ["O", 0.6158, 0.2999, 0.5828], ["Al", 0.5401, 0.1716, 0.5421], ["O", 0.3136, 0.4764, 0.9267], ["O", 0.228, 0.9615, 0.1923], ["O", 0.5353, 0.7141, 0.0331], ["O", 0.2065, 0.1369, 0.3701], ["O", 0.3661, 0.7392, 0.8225], ["O", 0.2151, 0.0897, 0.8056], ["O", 0.6613, 0.0138, 0.0667], ["Ta", 0.6597, 0.8643, 0.5077], ["O", 0.2271, 0.4694, 0.6786], ["O", 0.44, 0.8922, 0.1388], ["O", 0.697, 0.7352, 0.4246], ["Ta", 0.9397, 0.166, 0.621], ["Ta", 0.1281, 0.8292, 0.5909], ["Al", 0.4427, 0.7187, 0.6777], ["O", 0.2886, 0.3799, 0.3399], ["O", 0.2039, 0.1089, 0.0344], ["O", 0.3203, 0.5272, 0.1661], ["O", 0.0597, 0.9943, 0.3076], ["O", 0.1607, 0.8669, 0.7436], ["O", 0.0442, 0.511, 0.9761], ["Ta", 0.5595, 0.4661, 0.6028]]}, "run_times": ["r²SCAN and HSE06 on the channel's crystal in our DFT code (8 atoms): 8 s on 16 vCPUs (Intel Xeon).", "melt, quench and vibrations of the glass with PET-MAD, 6 runs (108 atoms): 1,697 to 1,790 s each on 4 vCPUs (AMD EPYC).", "r²SCAN relaxation of the glass in our DFT code, 6 runs (108 atoms): 125 to 575 s each on 16 vCPUs (AMD EPYC).", "levels of the glass in our DFT code, once with HSE06 and twice with dielectric-dependent PBE0, 6 runs (108 atoms): 189 to 618 s each on 16 vCPUs (AMD EPYC, Intel Xeon).", "melt and quench of the insulator on the channel with PET-MAD, 10 runs (282 atoms): 605 to 2,704 s each on 16 vCPUs (AMD EPYC, Intel Xeon).", "r²SCAN relaxation of the stack in our DFT code, 10 runs (378 atoms): 206 to 705 s each on 16 vCPUs (AMD EPYC, Intel Xeon)."]}